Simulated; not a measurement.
{"formula": "Bi2Fe4O9", "space_group": "Pbam", "property": "a calculation that gave no result", "of": "a U for most anions' p and metals' d shells, and the gap", "method": {"name": "ACBN0, starting from the crystal as relaxed in r²SCAN+U (U = 2.5 eV on Fe)", "program": "Octopus 16.4", "in_general": "ACBN0 gives most anions' p shells and most metals' filled or filling d shells a U, from their Hartree–Fock energy, self-consistently in PBEsol without spin–orbit coupling. Its orbitals aren't orthogonalised, which can change gaps by 1 eV. A magnet starts from its ground state's order, and its orbitals' states aren't searched. On 67 crystals, four magnetic, our tests missed measured gaps by 0.5 eV on average, and by up to 2.4. Our own scripts read the gaps from them."}, "notes": ["Its times may leave out other runs that it had begun."], "structure": {"cell": {"a": 8.036, "b": 8.462, "c": 6.036}, "sites": [["Bi", "4g", 0.1796, 0.3245, 0], ["Fe", "4e", 0, 0, 0.2592], ["Fe", "4h", 0.1474, 0.6638, 0.5], ["O", "2d", 0, 0.5, 0.5], ["O", "4g", 0.1503, 0.0692, 0], ["O", "4h", 0.134, 0.0931, 0.5], ["O", "8i", 0.1304, 0.7938, 0.2415]], "relaxed_in": "r²SCAN+U (U = 2.5 eV on Fe)", "starting_structure": "a measured one from the Crystallography Open Database"}, "notes_on_the_results": {"notes": ["It was stopped before it finished."]}, "run_times": {"this_calculation": ["Octopus, PBEsol ACBN0 self-consistent DFT+U ground state, unfinished (60 atoms, 2×2×2 k-mesh, 50×60×60 real-space grid, spin-polarised): 78 s on 60 vCPUs (Intel Xeon)."]}}